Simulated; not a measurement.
{"formula": "Sb3Se2", "space_group": "R-3m", "property": "electric field gradients and quadrupole couplings", "method": {"name": "r²SCAN+rVV10", "program": "dft", "known_error": "In our tests on 74 crystals, 83 quadrupole couplings of various elements lay typically 10% from the measured ones, and within 25% four times in five, though small ones can be far off."}, "notes": ["The gradients are for atoms at rest. Vzz is the tensor's principal value of largest size. A coupling is the size of eQVzz/h, for the isotope's tabulated quadrupole moment Q (Stone, IAEA, INDC(NDS)-0833, 2021). A site's number counts its element's sites in the structure's order.", "Spin–orbit coupling is left out, which can move the gradients at and beside Sb. In our tests it moved some heavy elements' by next to nothing, and Bi's in Bi₂Se₃ by over half."], "caution": "Some of these results are doubtful; see the notes after them.", "structure": {"cell": {"a": 4.086, "c": 28.74}, "sites": [["Sb", "3a", 0, 0, 0], ["Sb", "6c", 0, 0, 0.1949], ["Se", "6c", 0, 0, 0.3903]], "relaxed_in": "r²SCAN+rVV10", "starting_structure": "a calculated one from the Alexandria database"}, "values": {"sites": {"Sb1": {"Vzz_1e21_V_per_m2": 1.06, "asymmetry": 0.0, "Vzz_axis": "along c", "isotope": "121Sb", "quadrupole_coupling_size_MHz": 13.9, "highest_NQR_line_MHz": 4.17}, "Sb2": {"Vzz_1e21_V_per_m2": 7.28, "asymmetry": 0.0, "Vzz_axis": "along c", "isotope": "121Sb", "quadrupole_coupling_size_MHz": 95.6, "highest_NQR_line_MHz": 28.7}, "Se": {"Vzz_1e21_V_per_m2": 2.51, "asymmetry": 0.0}}}, "ground_state": {"method": "r²SCAN+rVV10", "program": "dft", "energy_above_hull_meV_per_atom": 68, "magnetic_order": "none"}, "notes_on_the_results": {"notes": ["At Sb1, a coarser mesh of k-points changes the gradient by 14%.", "By Löwdin's projections, Sb1's p orbital along the axis of Vzz holds 0.83 electrons, and the two across it 0.84 each on average; Sb2's p orbital along the axis of Vzz holds 1.01 electrons, and the two across it 1.03 each on average. These counts move charge from anions to cations, so they compare only between sites with like neighbours, and to about 0.03 electron. In our tests an imbalance of under 0.2 electron followed the gradient poorly.", "At Se, a coarser mesh of k-points may change the gradient by up to a quarter, or by 0.04 × 10²¹ V/m² where it is small."]}, "run_times": {"this_property": ["r²SCAN+rVV10 single point with electric field gradients, 2 runs (5 atoms): 7 s (1,728 k-points) and 10 s (3,267 k-points) on 16 vCPUs (AMD EPYC).", "r²SCAN+rVV10 single point (5 atoms, 722 k-points): 23 s on 4 vCPUs (AMD EPYC).", "Together these used 6.1 vCPU-minutes."]}}